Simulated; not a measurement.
{"formula": "Ba2InTaO6", "space_group": "Fm-3m", "property": "point defect", "of": {"defect": "Co on Ta's site"}, "method": {"name": "r²SCAN supercell at one k-point, searched from several starting structures in PBEsol, relaxed in VASP, given its energies by single points in our DFT code, corrected for its size, and set against HSE06's band edges", "program": "VASP 6.6.1 for the supercells' structures, with our DFT code for their energies, our DFT code for the band edges and the permittivity, and pydefect 0.10.1 for the correction", "known_error": "Twenty-nine levels of Ti to Cu, nearly all in tetrahedral semiconductors, were 0.2 eV from measured ones on average, but both in gaps of over 3.5 eV were 0.8 too high; formation energies were 0.5 eV off for Schottky and Frenkel pairs, nearly all in halides, and a like calculation of neutral oxygen vacancies was 0.8 eV off. All those tests but the oxygen vacancies' had VASP's energies for the supercells, and not our DFT code's. The cells weren't relaxed again in our DFT code, which would usually change the energies only slightly. A capture's relaxation and emission peak are more sensitive to that."}, "notes": ["The remaining notes are on the crystal's structure and ground state.", "In a wide-gap oxide of Ti, V, Nb, Ta, Mo or W, the gap in r²SCAN is typically 0 to 15% below the measured edge of absorption, by our tests."], "caution": "Some of these results are doubtful; see the notes after them.", "structure": {"cell": {"a": 8.305}, "sites": [["Ba", "8c", 0.25, 0.25, 0.25], ["In", "4a", 0, 0, 0], ["Ta", "4b", 0.5, 0.5, 0.5], ["O", "24e", 0.2604, 0, 0]], "relaxed_in": "r²SCAN", "starting_structure": "a calculated one from the Materials Project"}, "values": {"host_band_gap_eV": 5.88, "stable_charges": [3, 1, 0, -1, -2, -3, -4], "transition_levels": [{"charges": "+3/+1", "above_valence_band_eV": 0.73, "below_conduction_band_eV": 5.14}, {"charges": "+1/0", "above_valence_band_eV": 1.05, "below_conduction_band_eV": 4.83}, {"charges": "0/-1", "above_valence_band_eV": 1.68, "below_conduction_band_eV": 4.2}, {"charges": "-1/-2", "above_valence_band_eV": 2.42, "below_conduction_band_eV": 3.46}, {"charges": "-2/-3", "above_valence_band_eV": 3.42, "below_conduction_band_eV": 2.46}, {"charges": "-3/-4", "above_valence_band_eV": 5.66, "below_conduction_band_eV": 0.22}], "formation_energy_with_fermi_level_at_valence_band_top_eV": {"+3": -1.12, "+2": -0.2, "+1": 0.35, "0": 1.4, "-1": 3.08, "-2": 5.51, "-3": 8.93, "-4": 14.59}, "formation_energy_with_fermi_level_in_mid_gap_eV": -0.37, "growth_for_these_energies": {"favours_the_defect": "most", "chemical_potentials_from_elements_at_0_K_eV": {"Co": -2.27, "Ta": -10.77}, "in_equilibrium_with": ["O₂ gas at 1000 K and 1 bar", "solid Ba₂CoO₄ from the Materials Project", "solid BaCoO₃ from the Materials Project", "solid BaIn₂O₄ from OQMD"]}, "unpaired_electrons": {"+3": 3, "+1": 3, "0": 2, "-1": 1, "-2": null, "-3": 3, "-4": 2}, "capture_of_a_carrier": {"charge_before": -3, "captures": "hole", "zero_phonon_line_eV": 3.42, "relaxation_energy_eV": null, "mean_phonon_energy_meV": null, "huang_rhys_factor": null, "classical_barrier_to_nonradiative_capture_eV": null, "emission_peak_if_radiative_eV": null, "emission_width_at_300_K_eV": null}}, "ground_state": {"method": "r²SCAN", "program": "our DFT code", "energy_above_hull_meV_per_atom": 0, "magnetic_order": "none"}, "notes_on_the_results": {"notes": ["Charges from +4 to −4 were calculated, in a supercell of 60 atoms whose images lie 10.2 Å apart. There, at one mean-value k-point, away from Γ, VASP relaxed 47 defect structures with PBEsol, and then, with r²SCAN, the best at each charge that the defect held. A relaxation stops, often at its first step in the second functional, once it is predicted to gain under 4 meV more in the first or 8 meV in the second, and that gain is counted. One that runs out of steps may have up to 50 meV left. The size correction (after Kumagai and Oba) uses a static permittivity of 26.", "Aligned by the mean electrostatic potential, HSE06's valence-band top lies 0.76 eV below r²SCAN's, and its conduction-band bottom 0.33 eV above r²SCAN's, whose gap is 4.79 eV with the supercell's settings. These values leave out spin–orbit coupling, which narrows the ground state's gap by 0.05 eV. Unless it is said below, a deep level stays put while those edges move, so its depth changes by that edge's shift.", "The formation energies and levels are from single points in our DFT code with r²SCAN, at the same k-point, on the structures that VASP relaxed: the perfect cell's and the defect's at charges of +4, +3, +2, +1, 0, −1, −2, −3 and −4. The elements' energies are our DFT code's too, as the chemical potentials are. The structures, the spins, the orbitals that decide which states count and the relaxation that follows a capture are VASP's. So are r²SCAN's own gap and band edges above, and the energy by which the perfect crystal traps a carrier, which therefore compares only roughly with the energies here.", "The level (+3/+1) takes more than one electron at once (negative U), and there the charge +2 lies 0.18 eV higher.", "At a charge of −2, with four unpaired electrons and 77% of the atoms' spin on one Co, it has 6 O at 1.98 to 2.06 Å, where Ta had 6 O at 1.99 Å. At a charge of −3, with three unpaired electrons and 88% of the atoms' spin on one Co, it has 6 O at 2.09 Å, where Ta had 6 O at 1.99 Å. At a charge of −1, with one unpaired electron and 94% of the atoms' spin on one Co, it has 6 O at 1.94 Å, where Ta had 6 O at 1.99 Å. At a charge of 0, with two unpaired electrons and 82% of the atoms' spin on one Co, it has 6 O at 1.91 Å, where Ta had 6 O at 1.99 Å. At a charge of −4, with two unpaired electrons and 87% of the atoms' spin on one Co, it has 6 O at 2.13 Å, where Ta had 6 O at 1.99 Å.", "At a charge of −3 the defect can capture a hole from the valence-band top, which frees 3.42 eV. The energy that the atoms then give to phonons is too sensitive to the small forces that were left on the initial structure, so it isn't given, and nor is what follows from it. Any error in HSE06's gap passes into these energies. Transitions within Co's own d or f shells weren't calculated. The hole is taken from its band's edge, though by this method it first traps itself in this crystal, by 0.40 eV, which would lower the zero-phonon line by as much.", "Where Co has a partly filled d or f shell, its levels are less sure, since r²SCAN misplaces such a shell. The spin isn't settled, since with no unpaired electrons the charge of −2 lies only about 0.09 eV higher than with four. That near the conduction-band bottom, and at so high a charge, (−3/−4) may not lie in the gap at all, given the error of the correction for the cell's size.", "With the Fermi level at the valence-band top, the formation energy is 0.96 eV at a charge of +4. By these runs that charge is never stable, and in a larger cell the defect may not keep it.", "O₂ is taken as no richer than at 1000 K and 1 bar, and all else is at 0 K. With the Fermi level less than 0.37 eV above the valence-band top, or less than 3.13 eV below the conduction-band bottom, its energy is below zero, so it would form until it had pushed the Fermi level back.", "The size correction reaches 1.5 eV, so the energy at a charge of −4 is less sure. The level (+3/+1) lies inside r²SCAN's own valence band, and would leave the gap if it moved with that edge to HSE06's. The level (−3/−4) lies inside r²SCAN's own conduction band, and would leave the gap if it moved with that edge to HSE06's. By this method, the last electron at a charge of −4 is bound hardly more deeply, if at all, than one that traps itself in the perfect crystal, which gains 0.62 eV with its self-interaction avoided. So it may belong or pass to the host, and that charge may not be stable. Its structure at a charge of +3 and +1 isn't described here, and may differ by bonds that are broken or made. Only the nearest neighbours are listed, so longer bonds may be left out. In such a compound of Ta, HSE06's gap may be too wide as well as too narrow, and the levels' depths err with it. The edges' error also passes into the formation energies of charged states, and of those with a shallow or localised carrier."]}, "run_times": {"this_property": ["Our DFT code, HSE06 single point with band energies (10 atoms, 4×4×4 k-mesh, bands at 1 k-point): 33 s on 16 vCPUs (Intel Xeon).", "Our DFT code, r²SCAN single point with band energies (10 atoms, 5×5×5 k-mesh, bands at 4 k-points): 6 s on 4 vCPUs (Intel Xeon).", "Our DFT code, r²SCAN DFPT Γ-point phonons, permittivity and Born charges with their ground state (10 atoms, 4×4×4 k-mesh, further k-points of its own for the field's response): 30 s on 4 vCPUs (AMD EPYC).", "pydefect, finite-size charge corrections, 58 runs: 2 to 6 s each on 4 vCPUs, summing to 2.7 min.", "Our DFT code, r²SCAN single point, 10 runs (60 atoms, 1 k-point): from 25 s to 96 s (spin-polarised, charged cell) on 4 vCPUs (Intel Xeon), summing to 9.9 min.", "Its runs, timed or not, include those on the perfect crystal, and any on an element, but not those behind its hull of competing phases."]}}